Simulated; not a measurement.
{"title": "A matched pair for the selective deposition of HfO₂: Hf(OiPr)₄, with no inhibitor, on Cu(111) and on SiO₂", "precursor": "Hf(OiPr)₄ [tetraisopropoxohafnium]", "series": ["Selective deposition: Hf(OiPr)₄ [tetraisopropoxohafnium], with no inhibitor, on two surfaces. The first is each member in turn, and the second is amorphous SiO₂ with 4.1 OH per nm²", "Selective deposition: each precursor, with no inhibitor, on two surfaces. The first is bare Cu(111), and the second is amorphous SiO₂ with 4.1 OH per nm²", "Selective deposition: Hf(OiPr)₄ [tetraisopropoxohafnium], with no inhibitor, on two surfaces. The first is bare Cu(111), and the second is each member in turn"], "method": "Plane-wave PAW DFT, on periodic slabs. Learned potentials quenched any glass and proposed the poses and paths, and r²SCAN+rVV10 refined the lowest, so it gives the structures, bond lengths and charges. The other functionals' energies are single points on those structures, with hybrids only where the slab has a gap. A lower pose or path may exist, and only a few sorts of first reaction were searched.", "known_errors": "Such calculations failed our test of whether they predict a measured selectivity. A kinetic rule, which we fixed beforehand, turned their energies into a call of growth on one surface, on the other, or with no selectivity. It was right for 22 of 50 published cases (44%), where always saying “no selectivity” is right for 25. Of the 25 selective cases it got 6 and had 3 backwards, and it called 9 of the other 25 selective. Where all the functionals agreed it was right for 19 of 38. On 24 further cases it got 11, as does that same guess. This tests the slabs, the energies and that rule together, and says nothing of any one energy's accuracy. The simpler comparisons of rates that are given here weren't tested themselves, and neither they nor the methods' agreement should be read as a forecast of whether or where a film grows. Each surface is one small, ideal patch, which is taken to stay as it is. A rate is that of the most reactive site that was found, however scarce, so a face with few such sites can seem as reactive as one with many. Steps, grain boundaries, dirt, later reactions, the precursor's decomposition in the gas and the growth of nuclei are left out, so a ratio of first steps' rates isn't a film's selectivity. This method's transition states missed our check against measurements: r²SCAN+rVV10 put 18 of 19, mostly of small molecules on silicon and metals, lower against the gas than experiments do, and was off by 0.38 eV on average (76% of their mean size, or 3.7 decades in a rate at 250 °C), and rev-vdW-DF2 by 0.30 eV (59%). A second check judged r²SCAN+rVV10's mean errors by pass marks that we fixed beforehand. Its measurements are mostly of small molecules, and its desorptions mostly of weakly bound ones, near 200 K. The 55 free-energy barriers to desorption from metals were 22% off, mostly too high, which passes, but is no better than guessing one value for all (rev-vdW-DF2 was 30% off, mostly too low, and misses). Without Au and Ag r²SCAN+rVV10's error is 32%, which would miss. The 31 on bare oxides and graphite were 18% off, which passes (rev-vdW-DF2 was 29% off, and misses). The 20 prefactors of desorption were 1.5 decades off, mostly too high, which only just passes, but is no better than guessing one value for all. The 16 free-energy barriers to a first reaction on metals were 26% off, mostly too low, which misses (rev-vdW-DF2 was 26% off, mostly too low, and misses). The 14 free-energy barriers to a layer's decomposition on metals were 51% off, mostly too high, which misses, and is no better than guessing one value for all (rev-vdW-DF2 was 50% off, and misses). The worst was four times too high, in a perfect layer that left its fragments no free site, and 3 more layers gave no value. The 10 chances that a precursor reacts at a collision were 4.2 decades off, too high in 8, which misses, and is no better than guessing one value for all (rev-vdW-DF2 was 4.0 decades off, too high in 8, and misses). About half of those references are our estimates from the dose that saturates a face, whereas the calculation is for its best site. The 12 chances that H₂ or CH₄ reacts at a collision with a metal were 1.6 decades off, too high in 12, which passes (rev-vdW-DF2 was 1.0 decades off, too high in 10, and passes). The 43 full layers' densities were 27% off, which misses. On metals the outcome was right for 42 of 43 molecules that react on heating, and 18 of 27 that leave whole, which misses. Another 5 of its slowest cases hadn't ended. No rate was checked for a precursor of Mo, Ru or Hf, on a native oxide, or for any precursor on a layer. The SiO₂ slab isn't in its lowest form. The values here count from the slab as it was prepared, unless they say otherwise.", "definitions": "Energies are electronic ones, in eV, with no zero-point term. A binding energy, a top and a reaction energy count from the surface and the molecule apart, and are negative where they lie lower. A reaction's top is its highest saddle, or what stands in for one, and its products may lie higher still. Its barrier is that top above the whole molecule's bound state, as it's given. No barrier was searched between that state and the gas or a path's start, so the desorption barrier is taken as the binding's size. A reaction's values are those of the site where its path was followed, and its product may lie lower at another. A table of the fastest reaction's rates takes each method's own fastest at each temperature. A star marks what is bound to the surface, and ·H a molecule or ligand that has taken up a hydrogen.", "rates": {"about": "Rates are by transition-state theory, from each named method's energies on r²SCAN+rVV10's structures, with a value for each temperature. The spread is the range of the methods' logarithms. rev-vdW-DF2 and optB88-vdW are close kin, so their agreement shows little. Gases are ideal, with their translation, rigid rotation, symmetry number and spin. Calculated vibrations are r²SCAN+rVV10's harmonic ones, of the whole molecule and of the surface's light atoms that it engages. A small imaginary one counts as real, and any under 50 cm⁻¹ is raised to that. Every site is taken to cover 0.2 nm², to match the calculated one, to ignore its neighbours and to trap each molecule that strikes it while it's empty. Desorption follows from that by detailed balance. “At once” marks a constant over kT/h, about 10¹³ s⁻¹, where this theory fails and no spread is given. A reaction's rate is how fast an unreacted site is converted for good, if that were its only reaction. A product can fall back until its by-product leaves, or until a further step uses it up, which is assumed to take a second. Only the time that a site spends unreacted is counted, so a rate can exceed that step's. An H atom that splits off an arriving molecule on a metal is assumed not to return. The rate includes the wait for a molecule, so it can't exceed the collisions, and methods that all reach that limit may still differ on the barrier. Tunnelling, other conformers and a weakly bound molecule's free gliding are left out, so the spread isn't the whole error. These are single steps on an ideal face, and not rates of growth.", "celsius": [150, 250, 350], "pressures_Pa": {"precursor": 10}}, "surfaces": {"Cu(111)": {"is": "bare Cu(111)", "work_function_eV": {"r²SCAN+rVV10": 4.94}}, "SiO₂": {"is": "amorphous SiO₂ with 4.1 OH per nm²", "note": "This is one patch of 1.5 nm² of one glass, whose sites differ from each other and from other patches'. It has strained small rings, and hollows about 5 Å deep.", "slab's_band_edges_from_the_vacuum_eV": {"r²SCAN+rVV10": {"highest_filled": -8.15, "lowest_empty": -1.93}, "HSE06-D3(BJ)": {"highest_filled": -9.09, "lowest_empty": -1.75}}}}, "precursor_on_the_clean_surfaces": {"Cu(111)": {"cell": "1.48 nm², 108 atoms before the gas, 3×3 k-points and 540 eV", "whole_molecule": {"held_by": "2 bonds between its O and the face's Cu and 3 bonds between its Hf and the face's Cu", "shortest_distances_Å": {"its O to the face's Cu": 2.12, "its Hf to the face's Cu": 3.16}, "its_most_stretched_bond": "Hf–O, by 4%", "bader_charge_of_the_bound_molecule_e": -0.06, "binding_energy_eV": {"r²SCAN+rVV10": -1.99, "rev-vdW-DF2": -1.39, "optB88-vdW": -1.7, "spread": "0.60 eV (30%)"}, "vibrations": "calculated", "desorption": {"log10_prefactor_per_second_at_250_C": 19.8, "log10_rate_constant_per_second": {"r²SCAN+rVV10": [-3.6, 0.9, 3.9], "rev-vdW-DF2": [3.6, 6.7, 8.8], "optB88-vdW": [-0.1, 3.7, 6.2], "spread": [7.2, 5.8, 4.9]}}}, "fastest_reaction_by_r²SCAN+rVV10_at_250_C": {"equation": "Hf(OiPr)₄ → C₁₂H₂₇HfO₄* + H*, by C–H scission", "doubts": ["Some of these results are doubtful; see the notes after them."], "sort": "scission of one of its C–H bonds", "lengths_at_its_top_Å": {"C–H, parting": 1.74}, "bader_charge_of_the_gas's_atoms_at_its_end_e": 0.19, "reaction_energy_eV": {"rev-vdW-DF2": -0.68, "optB88-vdW": -0.97}, "vibrations": "calculated", "log10_prefactor_per_second_at_250_C": 12.4, "notes_on_the_results": {"doubts": ["By r²SCAN+rVV10 at 250 °C its H could return within a second, so its rate holds only if that H is carried off."]}}, "other_reactions": [{"equation": "Hf(OiPr)₄ → Hf(OiPr)₃* + OiPr*", "r²SCAN+rVV10": {"reaction_energy_eV": -1.75}, "notes_on_the_results": {"doubts": ["At 250 °C its product mostly falls back."]}}]}, "SiO₂": {"cell": "1.45 nm², 101 atoms before the gas, 1×1 k-points and 540 eV", "whole_molecule": {"held_by": "1 bond between its Hf and the face's O and 2 hydrogen bonds between its O and the face's H", "shortest_distances_Å": {"its Hf to the face's O": 2.4, "its O to the face's H": 1.46}, "its_most_stretched_bond": "Hf–O, by 5%", "bader_charge_of_the_bound_molecule_e": 0.12, "binding_energy_eV": {"r²SCAN+rVV10": -1.68, "rev-vdW-DF2": -1.48, "optB88-vdW": -1.9, "HSE06-D3(BJ)": -1.7, "ωB97M-V": -1.64, "spread": "0.42 eV (25%)"}, "vibrations": "calculated", "desorption": {"log10_prefactor_per_second_at_250_C": 21.3, "log10_rate_constant_per_second": {"r²SCAN+rVV10": [1.7, 5.5, 8.0], "rev-vdW-DF2": [4.1, 7.4, 9.6], "optB88-vdW": [-0.9, 3.3, 6.2], "HSE06-D3(BJ)": [1.5, 5.3, 7.8], "ωB97M-V": [2.2, 5.8, 8.3], "spread": [5.0, 4.1, 3.4]}}}, "fastest_reaction_by_r²SCAN+rVV10_at_250_C": {"equation": "O–H* + Hf(OiPr)₄ → O–Hf(OiPr)₃* + iPrOH", "doubts": ["Some of these results are doubtful; see the notes after them."], "sort": "exchange of its OiPr with the face's O–H", "lengths_at_its_top_Å": {"O–H, parting": 1.12, "H–O, forming": 1.31, "Hf–O, forming": 2.34}, "reaction_energy_with_the_by_product_in_the_gas_eV": {"r²SCAN+rVV10": -1.2, "rev-vdW-DF2": -1.12, "optB88-vdW": -1.41, "HSE06-D3(BJ)": -1.34, "ωB97M-V": -1.22, "spread": "0.29 eV (24%)"}, "desorption_barrier_of_the_by_product_eV": {"r²SCAN+rVV10": 0.94, "rev-vdW-DF2": 0.81, "optB88-vdW": 1.0, "HSE06-D3(BJ)": 0.83, "ωB97M-V": 0.94, "spread": "0.19 eV (20%)"}, "vibrations": "calculated", "log10_prefactor_per_second_at_250_C": 12.2, "notes_on_the_results": {"doubts": ["Another proposed path, which might be lower, came to nothing in DFT."]}}}}, "comparison": {"about": "These are calculated steps on ideal slabs, and no forecast of whether or where a film grows, even where the methods agree. A rule that we built on such steps called 22 of 50 published cases of selective deposition rightly (44%), where always saying “no selectivity” gets 25. What follows comes from the same states as the rates above. The precursor's uptake is how often an empty site gains it for at least a second. Where the bound molecule stays that long, every collision is assumed to count, less any that a calculated saddle before that state turns back. Otherwise it's the collisions times the chance of its likeliest reaction that leaves its central atom there. It has a range where a product can fall back or carry that atom off, or where the whole molecule, if it ignored its neighbours, would fill most sites but leaves within a second, as the further step that uses that state up takes a second or no time. Where r²SCAN+rVV10 has a by-product leave within that second, its calculated exit is the further step, and gives no range.", "log10_of_the_precursor's_uptake_on_Cu(111)_over_that_on_SiO₂": {"r²SCAN+rVV10": [0.0, 0.0, 0.0], "rev-vdW-DF2": ["-1.2 to 0.0", "-2.4 to -0.7", "-3.0 to -1.6"], "optB88-vdW": [0.0, -0.1, -0.8], "spread": [1.2, 2.4, 3.0]}, "at_250_C": "By r²SCAN+rVV10, on Cu(111) the precursor is taken up by reacting (Hf(OiPr)₄ → C₁₂H₂₇HfO₄* + H*, by C–H scission), at about 10^4 s⁻¹. On Cu(111) that holds only if the H that it loses doesn't return, which is unlikely unless it reacts further, as the step is uphill in free energy even with that H gone as H₂. On SiO₂ the precursor is taken up by reacting (O–H* + Hf(OiPr)₄ → O–Hf(OiPr)₃* + iPrOH), at about 10^4 s⁻¹. Its calculated uptake is within tenfold on the two by r²SCAN+rVV10 and optB88-vdW, but left undecided between the two by rev-vdW-DF2. It's over 1 s⁻¹ on both by all 3 methods."}, "run_times": {"about": "Measured hours of all the calculations that this pair draws on, most of which other records share. A card is a GPU.", "programs": ["dft", "dft", "PET-MAD-S 1.6.0", "dft-python", "simple-dftd3 1.7"], "r²SCAN+rVV10": {"core_hours": 2320.76}, "rev-vdW-DF2": {"core_hours": 91.26}, "optB88-vdW": {"core_hours": 106.79}, "HSE06-D3(BJ)": {"core_hours": 0.1, "card_hours": 0.03}, "ωB97M-V": {"core_hours": 0.24, "card_hours": 0.08}, "searches, and other runs": {"core_hours": 288.59, "card_hours": 0.05}}}